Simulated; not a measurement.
{"film": "CuAl2", "face": "θ-CuAl₂(001)", "precursor": "Cu(P(CH3)3)Cp", "co_reactants": ["Al(CH3)2Cl", "H2"], "abbreviations": {"CpH": "cyclopentadiene, C5H6", "Cp": "cyclopentadienyl, C5H5"}, "about": "A calculated cycle of thermal atomic layer deposition (ALD), in growth on one face of the film itself, so it says nothing of nucleation on another material. Its values are calculated, and use a measurement only where they say so. The precursor and the process may never have been tried, and volatility wasn't calculated. * marks an adsorbed species, (g) a gas and (s) a solid. Formulas show which atoms are joined, and no multiple bonds.", "caveat": "In rev-vdW-DF2's tests of this slab with Cl, CO and an adatom, a finer k-mesh than the energies' moved an energy of adsorption by up to 0.07 eV (5.8%), a wider cell (where the site was the same) by 0.02 eV (1.8%), and more held layers by 0.10 eV (8.0%), where the percentages are of those energies' mean size. The film is taken to be this form of the crystal, though it may grow in another, or be amorphous.", "series": ["Thermal ALD on θ-CuAl₂(001) with Al(CH3)2Cl and then H2, in which the metal's precursor changes", "Thermal ALD on θ-CuAl₂(001) from Cu(P(CH3)3)Cp, in which the co-reactant changes", "Thermal ALD from Cu(P(CH3)3)Cp and Al(CH3)2Cl and then H2, in which the film or its face changes"], "conditions": "Cu(P(CH3)3)Cp at 10 Pa for 2 s, then Al(CH3)2Cl at 100 Pa for 10 s, then H2 at 100 Pa for 10 s, each followed by 5 s in vacuum. Single Al(CH3)2Cl units are in equilibrium with larger molecules, which are taken to land as such units with no barrier.", "method": {"slab": "The slab was cut from the crystal at rev-vdW-DF2's lattice (a = 6.044, c = 4.870 Å), and is 7.1 Å thick, with its lowest 55% of atoms held and Al outermost. In rev-vdW-DF2 it had the lowest surface energy of 29 endings of 9 low-index faces that aren't polar, each in its smallest cell, at chemical potentials midway between those of the film's equilibria with its two neighbouring solids.", "dft": "Plane-wave PAW DFT in our DFT code. Each adsorbed fragment and each step was calculated alone on a slab about 11 to 14 Å wide. Learned potentials proposed poses and paths, and rev-vdW-DF2 gave the structures and the adsorbates' harmonic vibrations. r²SCAN+rVV10, optB88-vdW and RPBE are single points on those. optB88-vdW is close kin to rev-vdW-DF2, so their agreement shows little. RPBE has no dispersion, and can leave a molecule unbound on those structures, which acts as a false barrier to its landing, so its kinetics means little for bulky precursors.", "network": "The steps were listed by rule: the loss of each ligand, the scissions of small fragments, chosen transfers of H and of ligands, and the ways to volatile products. A step outside that list may be faster. A metal complex or silane that any of our cycles doses is taken only in the pose in which it lands, even where a step makes it on the face. Some have a form that is lower by 0.2 to about 2 eV, so such a step can be far too slow. A larger ligand breaks down only by the one or two routes that a rough search with the learned potential PET-MAD found easiest, and takes H in one order. That choice matters: for one Ru precursor, adding other cycles' carbon fragments cut the growth 7 to 600 times, and the precursor's own deposition thousands of times. The co-reactant by itself runs on all this cycle's steps, which depend on the precursor's ligands, so its own deposit, and whether growth counts as self-limited, can differ greatly between cycles on one face.", "rates": "Harmonic transition-state theory, on the adsorbates' own modes less a saddle's lowest, with those under 50 cm⁻¹ raised to that, and ideal gases with their full entropy. There's no tunnelling, and equivalent paths count once. Diffusion and a molecule's landing in its adsorbed state are assumed to have no barrier. An atom joins or leaves a solid, with no barrier, as a bare adatom. On a flat face a lone one usually lies well above the solid, so the last ligand may leave more easily at a real step or island. A metal atom can also do so with one of the face's O, as at a kink, and in a further run with one halogen. Either can give etching, which may or may not be real. Where DFT's layers of a compound film's own elements, or of Al or Zn, gather into islands, atoms also pass straight between those and the solids, which can speed etching as well as growth, though a step's values are a lone adatom's. Other atoms first have to leave theirs.", "simulation": "Our own mean-field rate equations, with 15 sites a nm² and nothing fitted to measurements, ran from the clean face for up to 100 cycles. Residues can go on building up for thousands, so even a growth that isn't marked as still changing may later fall, or stop. By-products never return, one with a metal, Si or B but no C or H leaves no faster than its vapour pressure in that functional allows (where it isn't also a reactant, and the calculated solids and 100 Pa of O2 can make it up; RPBE's is often many powers of ten above the others', and can give false etching), and the face keeps its structure. In a cycle, residues stay on top and block the face, and a solid that their chemical potentials favour is only noted. The precursor was also run by itself, on the steps that all its cycles on this face share, and once more with its metal's carbides, nitrides, oxides and phosphides free to grow and one atomic layer of the film within reach. Any carbon of its own can also become graphite, with no barrier, in a third such run, and in no other. In those three its own O, and its N except on a nitride, are crowded as its other fragments are. No other solid has a surface of its own, so the model can miss the growth of an oxide that ends a real window. The cycles ended sooner only where they repeated exactly, or were very slow to integrate. Any others are marked as still changing if their deposit varied by over 5% plus 0.005 atoms a nm² in the last 30, unless they swing. A swing's mean can depend on the time steps. The metal and each calculated compound of the film's two elements can grow, with no barrier to nucleation or to mixing, though a bare metal atom reaches a compound only through its pure solid, and one atomic layer of the earlier film can react in each cycle, or in the whole of a reactant's run by itself. Many windows rest on that depth. Bare foreign adatoms that are under 1e-20 a site name no solid, unless the face also holds islands of them, or bare carbon chains.", "crowding": "A fragment's binding weakens as in DFT's layers of it, or of one with the same two or more atoms other than H, and steeply beyond the densest, which a small cell can make too sharp for a large ligand. Any other, and NH3, is raised by the layer's spreading pressure times its van der Waals footprint, and if it's volatile by at most its binding. Any attraction in DFT's layers is left out, unless single atoms gather into islands. A gas with a calculated vapour pressure counts as volatile above 1e-4 Pa, a sharp switch that can itself start or stop the growth. Only this cycle's own layers lend their curves, so another cycle on this face may crowd the same fragment differently. A molecule that may lie on top of the layer takes almost no room, so one that evaporates slowly can pile up past a layer. A metal complex's saddle is raised as its reactants are, and any other by the mean of its two sides. There are no hydrogen bonds between unlike species, so NH3 and H2O are hindered too much. In 5678 of our rev-vdW-DF2 calculations of a fragment or a saddle in a layer of another, made after this rule was chosen, the mean rise was 0.52 eV, and 0.80 eV by this rule, whose mean error was 0.50 eV (77% of the rises' mean size). 40% of those layers were of O, CO, Cl or F, and 75% on pure metals. A full layer can jam, since a step's products need their whole size in it, which can give a false lack of growth. Growth can be very sensitive to those sizes: making one residue 7% smaller cut one cycle's a hundredfold, and giving fragments that differ only in H their own sizes, in place of one, moved some onsets by over 200 K, in several functionals alike. The model also assumes that H crowds only H, that bare metal atoms crowd only each other, that a co-reactant's own O, N, halogen, Si, B, Al or Zn species crowd only each other (but for O beside a halide or oxide precursor), and that all the rest crowd each other. In DFT's layers those groups do crowd each other. The assumption stands in for a real layer's defects and for reactions on top of it, so the groups' amounts can add up to more than a real face holds. One further run has a single group. Where a layer was calculated in two cells, and its lone fragment binds more strongly in the wider one than in the narrower, that gain is left out, as is any smaller repulsion."}, "checks_against_measurements": ["This model missed our pass mark against published processes (70% of each outcome right, and temperatures within 50 K, better than guessing their median and 75% in order). So did an earlier version, whose cases guided its changes. It ran at its own doses, on flat faces, and is fitted to no case, but wasn't built blind to any. Growth counted, self-limited or not, at any temperature that the paper tried, unless one foreign solid stayed favoured. The figures are rev-vdW-DF2's. Its new cases are too few for a pass. Of 6 processes that grew the metal, it grew it in 3, but all of those are just old cases with one more dose. In 6 that grew an oxide or a nitride, it grew no metal, but nothing else either. For 7 precursors, its temperatures of decomposition were a mean 219 K from the published ones (42% of the absolute temperature; +162 K with its sign), or 120 K (23%; +40 K) if their carbon can become graphite, against 85 K for guessing their median. Many of the published ones are only upper bounds, and one is disputed. On the old cases, which are no test of the changes, it grew the metal in 19 of the 24 that did (RPBE in 4, and rev-vdW-DF2 in 2 if every adsorbate crowds every other), and wrongly in 3 of the 11 that didn't. It was off by 78 K (16%; +58 K) in 18 lowest reported temperatures of growth, against 47 K for guessing, and by 267 K (50%; +255 K) in 8 of decomposition, or 126 K (24%; +37 K) with graphite, against 86 K. Temperatures outside 50 to 650 °C count as those ends, and without graphite 9 of the 15 precursors didn't decompose below 650 °C. Most of the processes that grew the metal burn the ligands of Ru, Rh or Ir, and none confirms the model's growth from a chloride, or of a silicide or an aluminide.", "Against the tabulated enthalpies of 26 whole reactions of 12 precursors (halides, carbonyls and RuO₄), for each molecule of precursor, the mean absolute error was 1.57 eV (47% of the mean size) in rev-vdW-DF2, 1.59 (47%) in r²SCAN+rVV10, 1.94 (57%) in optB88-vdW and 1.76 (52%) in RPBE. Every one was too far uphill in every method, so the methods' spread doesn't show this error. VASP repeated three of them in all but RPBE, and was a further 0.05 to 0.36 eV uphill (2% to 13% of the error). In rev-vdW-DF2, 93 differences between them of over 0.3 eV (5.1 on average) were 15% off, and 95% had the right sign. So rev-vdW-DF2 missed our pass mark (0.5 eV and 15%). For 3 that burn two precursors' ligands, the mean absolute error was 5.53 eV (8.9% of the mean size) in rev-vdW-DF2, 4.46 (7.1%) in r²SCAN+rVV10, 5.67 (9.1%) in optB88-vdW and 4.88 (7.8%) in RPBE. So rev-vdW-DF2 missed our pass mark (the same).", "Against 15 barriers of small molecules on Ru, Rh, Ir and NiAl, derived from measurements (three are those of functionals that match molecular beams, one of them RPBE), the mean absolute error was 0.41 eV (46% of the mean size) in rev-vdW-DF2, 0.50 (55%) in r²SCAN+rVV10, 0.35 (39%) in optB88-vdW and 0.16 (18%) in RPBE. On average rev-vdW-DF2 put the 7 from the gas 0.56 eV (77%) too low, the 5 splittings on the surface 0.29 eV (31%) too low and the 3 recombinations 0.28 eV (22%) too high. In rev-vdW-DF2, 29 differences between them of over 0.2 eV (0.87 on average) were 58% off, and 86% had the right sign. So rev-vdW-DF2 missed our pass mark (0.2 eV and 25%, with differences under 50% off and 85% right in sign). RPBE met it. Trends between faces are barely tested. No measured case had a halogen, a precursor or a large ligand, or was on Mo or a silicide.", "Against 9 binding energies of H, O and small molecules on Ru, Rh and Ir, derived from measurements, the mean absolute error was 0.33 eV (29% of the mean size) in rev-vdW-DF2, 0.49 (43%) in r²SCAN+rVV10, 0.33 (29%) in optB88-vdW and 0.29 (25%) in RPBE. In rev-vdW-DF2, all of them were too strong. RPBE's error is mostly that of NH₃ and two alkanes, which it binds too weakly or not at all. In rev-vdW-DF2, 7 differences between them of over 0.2 eV (0.61 on average) were 25% off, and 100% had the right sign. So rev-vdW-DF2 missed our pass mark (0.2 eV and 25%, with differences under 50% off and 85% right in sign). Trends between faces are barely tested. No measured case had a halogen, a precursor or a large ligand, or was on Mo or a compound."], "this_network": {"fragments": 83, "steps": {"with a saddle": 106, "with no saddle on their lowest proposed path": 4, "with an estimated top": 2, "dropped, since a fragment of theirs falls apart by itself": 1}, "layers": 15}, "how_steps_are_given": "Each functional's list is the reaction energy and the barrier (electronic, in eV), and log10 of the rate constant per second at 200, 300 and 400 °C. All are for the bare face, and count from reactants that lie apart, so crowding changes them. A rate is the constant times each reactant's coverage, and a landing's is for one site at its dose's pressure. The bonds and the prefactor are rev-vdW-DF2's, and the prefactor goes with the electronic barrier at 300 °C. The lists of fastest steps rank only scissions, chosen transfers and desorption, and not additions or most other reverse steps, which may be faster.", "cycle": {"simulation": "rev-vdW-DF2's at 350 °C", "outcome": "self-limited growth, off the film's composition, with solid C favoured; a dose converts or removes nearly all of the main solid within reach, so the amounts may depend on that assumed depth", "its mean cycle's balance for each Cu atom, to two figures, without traces but with side reactions, which an endless supply of gas can make huge": "Cu(P(CH3)3)Cp(g) + 100 [Al(CH3)2Cl]2(g) + 68000 Al(CH3)2Cl(g) → 0.11 Cu9Al4(s) + 0.99 AlCp(g) + 34000 Al(CH3)3(g) + 1.5 AlH(CH3)2(g) + 34000 Al(CH3)Cl2(g) + 2.9 AlCl3(g) + 0.35 AlCl(g) + P(CH3)3(g) + 0.45 C2H2(g) + 0.14 H2(g) + 5.6 CH3(g)", "route": "One closed route along that cycle's net flows, for one unit of Cu9Al4. Others run beside it, so its net reaction needn't be the balance. On balance this route takes up no H2.", "net": {"reaction": "9 Cu(P(CH3)3)Cp(g) + 13 [Al(CH3)2Cl]2(g) → Cu9Al4(s) + 9 AlCp(g) + 13 Al(CH3)Cl2(g) + 9 P(CH3)3(g) + 39 CH3(g)", "electronic energy, and free energy at 200, 300 and 400 °C with each gas at 1 bar, in eV": {"rev-vdW-DF2": [89.47, 51.34, 44.46, 37.68], "r²SCAN+rVV10": [87.22, 49.09, 42.2, 35.43], "optB88-vdW": [89.49, 51.36, 44.47, 37.7], "RPBE": [80.14, 42.01, 35.13, 28.35]}, "agreement": "The functionals agree on the sign at 300 °C, where they differ by up to 9.34 eV, or 22% of its mean size.", "by_other_methods": {"about": "Enthalpy at 298 K, partly from measurement. The gases and the solid's free atoms are in each method, in Gaussians, with rev-vdW-DF2's vibrations. The atoms condense by their elements' measured enthalpies of sublimation (CRC Handbook, 2000), and a compound forms from its elements in rev-vdW-DF2. It has no spin–orbit coupling, whose lowering of a heavy atom would put deposition further downhill. No rate or simulation uses it. Against the tabulated enthalpies of 12 reductions of gaseous halides and oxides by H₂, the mean absolute error was 0.46 eV (20% of the mean size) in ωB97M-V, 0.55 (23%) in ωB97M(2) and 0.35 (15%) in CCSD(T). So ωB97M-V missed our pass mark (0.5 eV and 15%). On the 26 reactions by which the slabs' methods were checked, the mean absolute error was 0.72 eV (21% of the mean size) in ωB97M-V, 0.85 (25%) in ωB97M(2) and 0.32 (9.4%) in CCSD(T). On the 3 that burn ligands, the mean absolute error was 1.68 eV (2.7% of the mean size) in ωB97M-V, 1.68 (2.7%) in ωB97M(2) and 0.32 (2.1%) in CCSD(T) (on the 1 that gave a value). No scored case had Rh or Ir.", "enthalpy_at_25_°C_eV": {"CCSD(T)": 91.43, "ωB97M-V": 88.89, "ωB97M(2)": 93.1}}}, "doses": [{"dose": "Cu(P(CH3)3)Cp", "sum": "9/4 Cu9Al4(s) + 9 Cu(P(CH3)3)Cp(g) → 117/4 Cu(s) + 9 AlCp(g) + 9 P(CH3)3(g)", "steps": [{"step": "Cu(P(CH3)3)Cp(g) → Cu(P(CH3)3)(Cp)*", "times": "9", "rev-vdW-DF2": [-1.77, 0.0, 3.8, 3.7, 3.7], "r²SCAN+rVV10": [-1.78, 0.0, 3.8, 3.7, 3.7], "optB88-vdW": [-1.93, 0.0, 3.8, 3.7, 3.7], "RPBE": [-0.47, 0.0, 3.2, 2.5, 2.0]}, {"step": "Cu(P(CH3)3)(Cp)* → Cu(P(CH3)3)* + (Cp)*", "times": "9", "rev-vdW-DF2": [-0.89, 0.04, 12.1, 12.2, 12.2], "r²SCAN+rVV10": [-0.95, 0.06, 11.9, 12.0, 12.1], "optB88-vdW": [-0.81, 0.03, 12.2, 12.2, 12.3], "RPBE": [-1.02, 0.01, 12.4, 12.4, 12.4], "bonds_at_the_saddle": "Cu–C 2.60 Å", "log10_prefactor": 12.5}, {"step": "Cu(P(CH3)3)* → Cu* + P(CH3)3*", "times": "9", "rev-vdW-DF2": [0.51, 0.77, 4.7, 6.0, 7.0], "r²SCAN+rVV10": [0.49, 0.94, 2.9, 4.6, 5.8], "optB88-vdW": [0.45, 0.74, 5.0, 6.3, 7.3], "RPBE": [0.7, 0.92, 3.0, 4.7, 5.9], "bonds_at_the_saddle": "Cu–P 2.78 Å", "log10_prefactor": 12.8}, {"step": "P(CH3)3* → P(CH3)3(g)", "times": "9", "rev-vdW-DF2": [1.19, 1.19, 4.4, 6.4, 7.7], "r²SCAN+rVV10": [1.32, 1.32, 3.0, 5.2, 6.8], "optB88-vdW": [1.22, 1.22, 4.0, 6.1, 7.5], "RPBE": [0.5, 0.5, 11.8, 12.5, 12.9], "log10_prefactor": 16.8}, {"step": "Cu* → Cu(s)", "times": "9", "reaction_energy_eV": {"rev-vdW-DF2": -0.4, "r²SCAN+rVV10": -0.4, "optB88-vdW": -0.36, "RPBE": -0.32}}, {"step": "1/4 Cu9Al4(s) → 9/4 Cu(s) + Al*", "times": "9", "reaction_energy_eV": {"rev-vdW-DF2": 0.75, "r²SCAN+rVV10": 0.91, "optB88-vdW": 0.67, "RPBE": 0.72}}, {"step": "Al* + (Cp)* → Al(Cp)*", "times": "9", "note": "Its lowest proposed path had no saddle. Any further barrier is the height of a pose on that path over the lowest one.", "rev-vdW-DF2": [0.37, 2.2, 4.0, 5.3], "r²SCAN+rVV10": [0.28, 0.96, 2.5, 4.3, 5.5], "optB88-vdW": [0.37, 0.97, 2.4, 4.2, 5.4], "RPBE": [0.07, 1.06, 1.4, 3.4, 4.8], "log10_prefactor": 12.7}, {"step": "Al(Cp)* → AlCp(g)", "times": "9", "rev-vdW-DF2": [1.29, 1.29, 2.9, 5.1, 6.6], "r²SCAN+rVV10": [1.55, 1.55, 0.1, 2.8, 4.7], "optB88-vdW": [1.28, 1.28, 3.0, 5.2, 6.7], "RPBE": [0.85, 0.85, 7.6, 9.0, 9.9], "log10_prefactor": 16.5}]}, {"dose": "Al(CH3)2Cl", "sum": "117/4 Cu(s) + 13 [Al(CH3)2Cl]2(g) → 13/4 Cu9Al4(s) + 13 Al(CH3)Cl2(g) + 39 CH3(g)", "steps": [{"step": "[Al(CH3)2Cl]2(g) → 2 Al(CH3)2Cl*", "times": "13", "rev-vdW-DF2": [-1.37, 0.0, 4.4, 2.6, 1.0], "r²SCAN+rVV10": [-1.45, 0.0, 4.7, 3.8, 2.2], "optB88-vdW": [-1.44, 0.0, 4.5, 3.0, 1.4], "RPBE": [-0.2, 0.0, -0.7, -2.5, -3.7]}, {"step": "Al(CH3)2Cl* → Al(CH3)2* + Cl*", "times": "13", "rev-vdW-DF2": [0.34, 0.41, 8.1, 8.8, 9.3], "r²SCAN+rVV10": [0.33, 0.51, 7.0, 8.0, 8.6], "optB88-vdW": [0.38, 0.42, 8.0, 8.8, 9.3], "RPBE": [0.33, 0.37, 8.5, 9.2, 9.6], "bonds_at_the_saddle": "Al–Cl 3.04 Å", "log10_prefactor": 12.4}, {"step": "Al(CH3)2Cl* → Al(CH3)Cl* + CH3*", "times": "13", "rev-vdW-DF2": [-0.08, 0.34, 8.2, 8.8, 9.3], "r²SCAN+rVV10": [0.03, 0.31, 8.6, 9.2, 9.6], "optB88-vdW": [-0.15, 0.4, 7.6, 8.4, 8.9], "RPBE": [0.44, 7.2, 8.0, 8.6], "bonds_at_the_saddle": "Al–C 2.71 Å", "log10_prefactor": 11.9}, {"step": "Al(CH3)2* → Al(CH3)* + CH3*", "times": "13", "rev-vdW-DF2": [-0.16, 0.08, 12.0, 12.1, 12.2], "r²SCAN+rVV10": [-0.07, 0.15, 11.3, 11.6, 11.8], "optB88-vdW": [-0.19, 0.06, 12.2, 12.3, 12.4], "RPBE": [-0.34, 0.05, 12.3, 12.4, 12.5], "bonds_at_the_saddle": "Al–C 2.68 Å", "log10_prefactor": 12.8}, {"step": "Al(CH3)Cl* + Cl* → Al(CH3)Cl2*", "times": "13", "rev-vdW-DF2": [-0.1, 0.2, 10.5, 10.9, 11.1], "r²SCAN+rVV10": [-0.11, 0.23, 10.1, 10.5, 10.8], "optB88-vdW": [-0.06, 0.25, 9.9, 10.4, 10.7], "RPBE": [-0.02, 0.25, 9.9, 10.4, 10.7], "bonds_at_the_saddle": "Al–Cl 3.24 Å", "log10_prefactor": 12.6}, {"step": "Al(CH3)Cl2* → Al(CH3)Cl2(g)", "times": "13", "rev-vdW-DF2": [1.64, 1.64, 0.3, 3.2, 5.2], "r²SCAN+rVV10": [1.63, 1.63, 0.4, 3.2, 5.2], "optB88-vdW": [1.73, 1.73, -0.6, 2.4, 4.5], "RPBE": [0.94, 0.94, 7.8, 9.4, 10.5], "log10_prefactor": 17.6}, {"step": "Al(CH3)* → Al* + CH3*", "times": "13", "rev-vdW-DF2": [-0.18, 0.32, 8.5, 9.1, 9.4], "r²SCAN+rVV10": [-0.04, 0.44, 7.2, 8.0, 8.5], "optB88-vdW": [-0.23, 0.31, 8.6, 9.1, 9.5], "RPBE": [-0.16, 0.45, 7.1, 7.9, 8.5], "bonds_at_the_saddle": "Al–C 2.38 Å", "log10_prefactor": 11.9}, {"step": "CH3* → CH3(g)", "times": "39", "rev-vdW-DF2": [2.27, 2.27, -7.6, -3.6, -0.8], "r²SCAN+rVV10": [2.11, 2.11, -5.8, -2.1, 0.4], "optB88-vdW": [2.3, 2.3, -7.8, -3.8, -1.0], "RPBE": [1.95, 1.95, -4.1, -0.8, 1.6], "log10_prefactor": 16.4}, {"step": "9/4 Cu(s) + Al* → 1/4 Cu9Al4(s)", "times": "13", "reaction_energy_eV": {"rev-vdW-DF2": -0.75, "r²SCAN+rVV10": -0.91, "optB88-vdW": -0.67, "RPBE": -0.72}}]}]}, "competing_reactions": {"fastest_steps_of_each_reactant_and_ligand": {"Cu(P(CH3)3)(Cp)*": [{"step": "Cu(P(CH3)3)(Cp)* → Cu(P(CH3)3)* + (Cp)*", "values": "as above"}, {"step": "Cu(P(CH3)3)(Cp)* + H* → Cu(P(CH3)3)* + CpH*", "note": "Its top isn't a converged saddle, but is held where a learned potential's was.", "rev-vdW-DF2": [-1.32, 9.2, 9.6, 9.9], "r²SCAN+rVV10": [-1.59, 0.09, 10.5, 10.7, 10.8], "optB88-vdW": [-1.19, 0.26, 8.7, 9.2, 9.6], "RPBE": [-1.36, 0.32, 8.1, 8.7, 9.1], "log10_prefactor": 11.5}, {"step": "Cu(P(CH3)3)(Cp)* → Cu(Cp)* + P(CH3)3*", "rev-vdW-DF2": [-0.46, 0.35, 8.8, 9.5, 9.9], "r²SCAN+rVV10": [-0.61, 0.39, 8.4, 9.1, 9.7], "optB88-vdW": [-0.39, 0.36, 8.8, 9.5, 9.9], "RPBE": [-0.67, 0.41, 8.2, 9.0, 9.5], "bonds_at_the_saddle": "Cu–P 2.76 Å", "log10_prefactor": 12.6}, {"step": "Cu(P(CH3)3)(Cp)* → Cu(P(CH3)3)Cp(g)", "rev-vdW-DF2": [1.77, 1.77, -0.3, 2.9, 5.1], "r²SCAN+rVV10": [1.78, 1.78, -0.4, 2.7, 4.9], "optB88-vdW": [1.93, 1.93, -2.0, 1.4, 3.8], "RPBE": [0.47, 0.47, 13.0, 13.1, 13.1], "log10_prefactor": 18.4}], "Al(CH3)2Cl*": [{"step": "Al(CH3)2Cl* → Al(CH3)Cl* + CH3*", "values": "as above"}, {"step": "Al(CH3)2Cl* → Al(CH3)2* + Cl*", "values": "as above"}, {"step": "Al(CH3)2Cl* → Al(CH3)2Cl(g)", "rev-vdW-DF2": [1.33, 1.33, 3.7, 6.0, 7.6], "r²SCAN+rVV10": [1.44, 1.44, 2.5, 5.0, 6.7], "optB88-vdW": [1.39, 1.39, 3.1, 5.5, 7.1], "RPBE": [0.57, 0.57, 11.8, 12.7, 13.1], "log10_prefactor": 17.7}], "H2*": [{"step": "H2* → H2(g)", "rev-vdW-DF2": [0.05, 0.05, 11.3, 11.2, 11.2], "r²SCAN+rVV10": [0.05, 0.05, 11.3, 11.3, 11.2], "optB88-vdW": [0.06, 0.06, 11.2, 11.1, 11.1], "RPBE": [-0.01, 0.0, 12.0, 11.8, 11.6], "log10_prefactor": 11.7}, {"step": "H2* → 2 H*", "rev-vdW-DF2": [-0.13, 0.63, 3.9, 4.9, 5.5], "r²SCAN+rVV10": [-0.1, 0.56, 4.7, 5.5, 6.0], "optB88-vdW": [-0.22, 0.68, 3.5, 4.5, 5.2], "RPBE": [-0.07, 0.73, 2.8, 4.0, 4.7], "bonds_at_the_saddle": "H–H 1.10 Å", "log10_prefactor": 10.4}], "P(CH3)3*": [{"step": "P(CH3)3* → P(CH3)3(g)", "values": "as above"}, {"step": "P(CH3)3* → P(CH3)2* + CH3*", "rev-vdW-DF2": [-0.2, 1.59, -3.1, -0.2, 1.8], "r²SCAN+rVV10": [-0.12, 1.73, -4.5, -1.4, 0.8], "optB88-vdW": [-0.27, 1.61, -3.3, -0.4, 1.7], "RPBE": [-0.29, 1.74, -4.6, -1.4, 0.8], "bonds_at_the_saddle": "C–P 2.37 Å", "log10_prefactor": 13.8}], "(Cp)*": [{"step": "(Cp)* → cyclo[CCHCHCHCH]* + H*", "rev-vdW-DF2": [0.01, 1.34, -0.6, 1.6, 3.1], "r²SCAN+rVV10": [-0.12, 1.23, 0.6, 2.6, 4.0], "optB88-vdW": [-0.06, 1.34, -0.6, 1.6, 3.1], "RPBE": [0.08, 1.53, -2.6, -0.1, 1.7], "bonds_at_the_saddle": "C–H 1.56 Å", "log10_prefactor": 13.4}, {"step": "(Cp)* → CHCHCHCHCH*", "rev-vdW-DF2": [0.06, 1.49, -2.7, -0.2, 1.7], "r²SCAN+rVV10": [-0.14, 1.49, -2.7, -0.1, 1.7], "optB88-vdW": [-0.01, 1.4, -1.8, 0.6, 2.3], "RPBE": [0.31, 1.61, -4.0, -1.2, 0.8], "bonds_at_the_saddle": "C–C 2.34 Å", "log10_prefactor": 12.9}], "CH3*": [{"step": "CH3* → CH2* + H*", "rev-vdW-DF2": [-0.02, 1.47, -2.2, 0.3, 2.0], "r²SCAN+rVV10": [-0.15, 1.42, -1.6, 0.7, 2.4], "optB88-vdW": [-0.06, 1.52, -2.7, -0.1, 1.7], "RPBE": [0.11, 1.64, -4.0, -1.2, 0.8], "bonds_at_the_saddle": "C–H 1.74 Å", "log10_prefactor": 13.2}, {"step": "CH3* → CH3(g)", "values": "as above"}]}, "the_precursor_alone": {"about": "One dose and purge of the precursor on the clean face at 400 °C, in rev-vdW-DF2's simulation.", "gases_given_off_less_taken_up_per_nm2": {"Cu(P(CH3)3)Cp(g)": -18, "P(CH3)3(g)": 18, "AlCp(g)": 10, "CpH(g)": 5.4, "H2(g)": 0.18, "C2H2(g)": 0.17}, "left_on_each_nm2": {"Cu*": 7.0, "cyclo[CCCHCHCH]*": 2.8, "C*": 0.098}, "one_of_its_routes": "Cu(P(CH3)3)Cp(g) → Cu(s) + 2/3 CpH(g) + P(CH3)3(g) + 1/3 cyclo[CCCHCHCH]*", "steps": [{"step": "Cu(P(CH3)3)Cp(g) → Cu(P(CH3)3)(Cp)*", "values": "as above"}, {"step": "Cu(P(CH3)3)(Cp)* → Cu(P(CH3)3)* + (Cp)*", "values": "as above"}, {"step": "Cu(P(CH3)3)* → Cu* + P(CH3)3*", "values": "as above"}, {"step": "(Cp)* → cyclo[CCHCHCHCH]* + H*", "times": "1/3", "values": "as above"}, {"step": "cyclo[CCHCHCHCH]* → cyclo[CCCHCHCH]* + H*", "times": "1/3", "rev-vdW-DF2": [0.32, 1.33, 0.8, 3.0, 4.6], "r²SCAN+rVV10": [0.48, 1.56, -1.7, 0.9, 2.8], "optB88-vdW": [0.19, 1.24, 1.8, 3.8, 5.2], "RPBE": [0.36, 1.26, 1.5, 3.6, 5.0], "bonds_at_the_saddle": "C–H 1.60 Å", "log10_prefactor": 14.7}, {"step": "(Cp)* + H* → CpH*", "times": "2/3", "rev-vdW-DF2": [-0.42, 0.64, 5.4, 6.5, 7.3], "r²SCAN+rVV10": [-0.64, 0.68, 5.0, 6.2, 7.0], "optB88-vdW": [-0.39, 0.67, 5.1, 6.3, 7.1], "RPBE": [-0.34, 0.7, 4.8, 6.0, 6.8], "bonds_at_the_saddle": "C–H 1.63 Å", "log10_prefactor": 12.2}, {"step": "CpH* → CpH(g)", "times": "2/3", "rev-vdW-DF2": [1.52, 1.52, 2.3, 5.0, 6.9], "r²SCAN+rVV10": [1.73, 1.73, 0.1, 3.2, 5.3], "optB88-vdW": [1.57, 1.57, 1.8, 4.6, 6.5], "RPBE": [0.62, 0.62, 12.0, 13.0, 13.1], "log10_prefactor": 18.4}, {"step": "P(CH3)3* → P(CH3)3(g)", "values": "as above"}, {"step": "Cu* → Cu(s)", "values": "as above"}]}, "by_thermodynamics": {"about": "Each reactant's most favourable overall reaction by itself or with the film, whatever its rate, among the calculated solids and this network's gases, by rev-vdW-DF2's free energy at 300 °C.", "Cu(P(CH3)3)Cp": {"reaction": "38/3 CuAl2(s) + Cu(P(CH3)3)Cp(g) → 8/3 Al4C3(s) + 41/3 CuAl(s) + AlP(s) + 7 H2(g)", "electronic energy, and free energy at 200, 300 and 400 °C with each gas at 1 bar, in eV": {"rev-vdW-DF2": [-4.44, -8.19, -8.65, -9.12], "r²SCAN+rVV10": [-5.61, -9.37, -9.83, -10.3], "optB88-vdW": [-6.18, -9.93, -10.39, -10.86], "RPBE": [-0.82, -4.57, -5.03, -5.5]}, "agreement": "The functionals agree on the sign at 300 °C, where they differ by up to 5.36 eV, or 63% of its mean size."}, "Al(CH3)2Cl": {"reaction": "2 CuAl2(s) + Al(CH3)2Cl(g) → 2/3 Al4C3(s) + 1/3 AlCl3(s) + 2 CuAl(s) + 3 H2(g)", "electronic energy, and free energy at 200, 300 and 400 °C with each gas at 1 bar, in eV": {"rev-vdW-DF2": [-0.31, -1.3, -1.39, -1.5], "r²SCAN+rVV10": [-0.48, -1.47, -1.56, -1.67], "optB88-vdW": [-0.62, -1.61, -1.71, -1.81], "RPBE": [1.03, 0.04, -0.05, -0.16]}, "agreement": "The functionals agree on the sign at 300 °C, where they differ by up to 1.66 eV, or 141% of its mean size."}, "H2": "none"}, "decomposition_in_the_gas": {"method": "Single points in Gaussian bases in our DFT code, on PBE0-D3(BJ) structures, for the single steps that a search with the learned potential OrbMol-v2 found likeliest. Saddles have transition-state theory's rates, and bonds that break without one a ceiling, from rejoining at every collision. The rates are for 10 Pa of the vapour in 100 Pa of N2, and are forward ones alone, so less is lost where the products rejoin. Surfaces, chains and routes of several steps aren't counted, and can be far faster. Against 5 measured rates of silanes' and aluminium alkyls' eliminations at high pressure, the rates were off by a mean factor of 18.1 in ωB97M-V, 19.8 in PBE0-D3(BJ) and 86.0 in r²SCAN-D4. As free-energy barriers, in ωB97M-V, 8 differences between them of over 0.2 eV (0.68 on average) were 29% off, and 100% had the right sign. So ωB97M-V missed our pass mark (tenfold, with differences under 50% off and 85% right in sign). No transition metal's rate was checked, nor the slowing at low pressure. These rates aren't in the simulation.", "Cu(P(CH3)3)Cp": {"fastest_at_400_°C": "Cu(P(CH3)3)Cp → CuCp + P(CH3)3", "doubts": ["Some of these results are doubtful; see the notes after them."], "log10 of a ceiling on the calculated channels' forward rate per second at 200, 300 and 400 °C": {"ωB97M-V": [-5.2, -1.2, 1.6], "PBE0-D3(BJ)": [-7.0, -2.7, 0.3], "r²SCAN-D4": [-10.7, -5.7, -2.3], "ωB97M(2)": [-9.4, -4.7, -1.4], "CCSD(T)": [-8.1, -3.6, -0.4]}, "notes_on_the_results": {"doubts": ["ωB97M-V's energy of Cu(P(CH3)3)Cp → CuCp + P(CH3)3 is 26 kJ/mol below CCSD(T)'s 240 (both electronic), so the main value is unsure."]}}, "Al(CH3)2Cl": {"fastest_at_400_°C": "Al(CH3)2Cl → Al(CH3)Cl + CH3", "doubts": ["Some of these results are doubtful; see the notes after them."], "log10 of a ceiling on the calculated channels' forward rate per second at 200, 300 and 400 °C": {"ωB97M-V": [-21.8, -14.8, -9.9], "PBE0-D3(BJ)": [-19.4, -12.7, -8.2], "r²SCAN-D4": [-18.0, -11.5, -7.2], "ωB97M(2)": [-21.3, -14.4, -9.6], "CCSD(T)": [-20.6, -13.8, -9.1]}, "notes_on_the_results": {"doubts": ["The splitting of Al2(CH3)4Cl2 isn't counted as decomposition. In ωB97M-V, 0.942% of the formula units in 10 Pa are single Al(CH3)2Cl at 100 °C, and 100% at 400 °C. The total lacks their reactions with each other, and the oligomers' own channels."]}}, "H2": {"fastest_at_400_°C": "H2 → 2 H", "log10 of a ceiling on the calculated channels' forward rate per second at 200, 300 and 400 °C": {"ωB97M-V": [-39.8, -31.6, -25.8], "PBE0-D3(BJ)": [-38.0, -30.1, -24.5], "r²SCAN-D4": [-39.4, -31.3, -25.6], "ωB97M(2)": [-39.8, -31.6, -25.8], "CCSD(T)": [-40.2, -31.9, -26.1]}}}}, "simulated_growth": {"about": "Simulated every 25 °C. Growth is the metal's atoms a nm² in the last cycle, and counts from 0.15. It's unlimited, as in chemical vapour deposition, if it's over 30 or if a dose of the precursor by itself still deposits over a quarter as much after 200 to 1,900 s of it, on the shared steps, which lack any traps or routes that this cycle's add. That deposit may then still be changing, by tenfold or more. What one reactant deposits otherwise is named at about that share, and etching is a net loss of the metal. Such rates assume an endless supply of gas. Self-limited growth needn't be saturated, since the cycle may clear the residues that stop a reactant by itself. A window is where growth is self-limited, the metal's share of the deposit is within 9 at.% of the film's, the precursor doesn't go on depositing with its residues, and no foreign solid is named. One is named only if it's favoured at the end of every dose (in unlimited growth, of the precursor's), among the elements and the incomplete set of compounds, nearly all binary, that were calculated. The face also has to hold over one atom a nm² of each of its foreign elements, even if only in whole ligands, so a solid may be favoured within a window too. Of several, the one that gains most for each of its atoms is named, though another may be more stable. Where the cycles swing, and no solid passes that test in all of them, one that passes it in over half of them is named. Wherever growth passed those tests as self-limited, up to five cycles were also run with the precursor's dose 100 times as long, and likewise with that of any co-reactant with Al or Zn. The precursor's part of a deposit is its metal, and that co-reactant's is all the rest. Unless that part was then under 4.5 atoms a nm², or under 7.5 times the usual growth, whole runs followed with the dose 10 and 100 times as long, and one that swings gives its mean. A rise from one length to the next is steep if each usual dose's length adds over 0.15 atoms a nm², and over a quarter of the usual growth. Growth doesn't count as self-limited where that part passes 45 atoms a nm² (80 for the precursor on a metal, with a co-reactant of Si or B, or with one of Al or Zn where the precursor alone deposits under 0.15) with or after a steep rise, even if it then levels off. Where the hundredfold dose gave under 45, but over 13.5 and over 22.5 times the usual growth, a dose 1,000 times as long was run too, which counts only if its own rise is steep. All those runs start from the clean face, which a longer dose can poison sooner, so a rise can be missed. The amounts are given up to 400 °C, and not for the further runs. All four functionals put every checked deposition from a halide, a carbonyl or RuO4 too far uphill, by about half of its enthalpy's mean size, so a lack of growth, or etching, may be false even where they agree.", "doubt": "As the precursor lands, a ligand already lets go of much of its hold on the metal, so its binding includes that, and its first barriers aren't those of the whole molecule. Whether a search finds such a form is partly chance, and can make similar precursors' binding differ by over 2 eV. The precursor's carbon has no sink in the model's main runs, so any that stays shuts the face, and limits the growth by assumption. A lack of deposition by the precursor alone, or a window's upper end, is therefore no sign that it's stable. In the other limit, if its carbon can also become graphite with no barrier, which may be too easy, the precursor alone first goes on depositing at 325 °C in rev-vdW-DF2. Only bare C atoms and chains become graphite, so any other fragments can jam the face, and delay that by over 100 K. Growth counts as self-limited at 600 to 650 °C in optB88-vdW, but may not be saturated, since at up to 100 K less the deposit rises steeply with a longer dose. At 350 °C in rev-vdW-DF2; 400 °C in optB88-vdW the cycles don't settle, but swing, and their mean is given. Such swings need the model's uniform layer, and may not be real. In rev-vdW-DF2 at 350 to 400 °C a dose converts or removes nearly all of the main solid in the one layer within reach, so with a deeper reach it might go on. Near or below the simulated amounts of Cu* and CH3*, DFT's layers rebuild the face or react, so their saturation is unsure, and a real face may go on reacting.", "rev-vdW-DF2": {"outcomes": {"50 °C": "no growth of CuAl2", "75 to 250 °C": "no growth of CuAl2, with solid C favoured", "275 to 325 °C": "self-limited growth, off the film's composition, with solid C favoured", "350 to 600 °C": "self-limited growth, off the film's composition, with solid C favoured; a dose converts or removes nearly all of the main solid within reach, so the amounts may depend on that assumed depth", "625 to 650 °C": "self-limited growth, off the film's composition; a dose converts or removes nearly all of the main solid within reach, so the amounts may depend on that assumed depth"}, "°C": [100, 150, 200, 250, 300, 350, 400], "Cu in a cycle": [0.01, 0.073, 0, 0, 0.35, 2.9, 5.0], "Al in a cycle": [0, 0, 0, 0, 0.15, 1.3, 2.2], "Cu from the precursor alone, with no sink for its carbon": [0, 0.0062, 0, 0, 0.012, 0, 0], "Cu from the precursor alone, if its residues can form solids, and its carbon graphite, with no barrier": [0, 0.0062, 0, 0.019, 0.12, 1.6, 8.0], "still_changing_in_the_last_cycle": "150 to 225 and 325 °C", "earlier_cycles_that_did_grow_where_the_last_doesn't,_if_ten_or_more": {"75 °C": 28, "100 °C": 10, "150 °C": 11, "175 °C": 10, "250 °C": 15}, "where_the_layer_swings_from_cycle_to_cycle_so_that_the_last_ones'_mean_is_given": "350 °C", "C left in broken ligands by its first dose": [0.013, 0.86, 8.3, 14, 14, 14, 14], "at_250_°C_where_the_cycles_give_no_growth": {"left_on_each_nm2": {"Cl*": 5.4, "cyclo[CCCHCHCH]*": 2.7, "Cu*": 2.6, "CH2*": 2.6}, "most_limiting_step": "AlH(CH3)2* → AlH(CH3)2(g), in the dose and purge of Al(CH3)2Cl. Its barrier on the bare face is 1.53 eV. Made ten times faster both ways, it raises the growth a few cycles later from 0.0004 to 0.24, the most of 34 tried that pile up no residue. Over the last 20 of 200 more cycles the mean growth is 0.13 with that haste, and 0.00042 without."}}, "r²SCAN+rVV10": {"outcomes": {"50 °C": "no growth of CuAl2", "75 to 225 °C": "no growth of CuAl2, with solid C favoured", "250 to 275 °C": "self-limited growth, off the film's composition, with solid C favoured", "300 °C": "growth, off the film's composition, with solid C favoured; the co-reactant by itself, from the clean face, goes on depositing its own metal", "325 to 350 °C": "growth, off the film's composition, with solid C favoured; a dose converts or removes nearly all of the main solid within reach, so the amounts may depend on that assumed depth; the co-reactant by itself, from the clean face, goes on depositing its own metal", "375 to 400 °C": "growth, with solid C favoured; a dose converts or removes nearly all of the main solid within reach, so the amounts may depend on that assumed depth; the co-reactant by itself, from the clean face, goes on depositing its own metal", "425 to 650 °C": "the cycles deposit an excess of the co-reactant's metal, off the film's composition, with solid C favoured; a dose converts or removes nearly all of the main solid within reach, so the amounts may depend on that assumed depth; the co-reactant by itself, from the clean face, goes on depositing its own metal"}, "°C": [100, 150, 200, 250, 300, 350, 400], "Cu in a cycle": [0.017, 0, 0.041, 0.31, 6.3, 14], "Al in a cycle": [0, 0, 0.018, 0.094, 0.32, 6.6, 37], "Cu from the precursor alone, with no sink for its carbon": [0.022, 0, 0, 0, 0.026, 0.014, 0], "Cu from the precursor alone, if its residues can form solids, and its carbon graphite, with no barrier": [0.022, 0, 0, 0.016, 0.015, 0.25, 2.0], "atoms from Al(CH3)2Cl alone, in one dose after a long exposure of the clean face": [0, 0.0053, 0, 0.011, 0.42, 5.1, 41], "atoms a nm² in a cycle with longer doses of Al(CH3)2Cl": {"275 °C": {"times as long": [1, 10, 100], "Cu": [0.17, 0.3, 0.24], "Al": [0.18, 0.49, 10]}}, "still_changing_in_the_last_cycle": "250 to 275 °C", "earlier_cycles_that_did_grow_where_the_last_doesn't,_if_ten_or_more": {"50 °C": 19}, "C left in broken ligands by its first dose": [0.34, 10, 14, 14, 14, 14, 14], "at_225_°C_where_the_cycles_give_no_growth": {"left_on_each_nm2": {"Cl*": 5.4, "cyclo[CCCHCHCH]*": 2.1, "CH2*": 1.5, "cyclo[CCHCHCHCH]*": 0.63}, "most_limiting_step": "CH3* → CH3(g), in the dose and purge of Al(CH3)2Cl. Its barrier on the bare face is 2.11 eV. Made ten times faster both ways, it raises the growth a few cycles later from 0.11 to 0.29, the most of 14 tried that pile up no residue. Over the last 20 of 200 more cycles the mean growth is 0.28 with that haste, and 0.08 without."}}, "optB88-vdW": {"outcomes": {"50 °C": "no growth of CuAl2", "75 to 250 °C": "no growth of CuAl2, with solid C favoured", "275 to 300 °C": "self-limited growth, off the film's composition, with solid C favoured", "325 to 450 °C": "self-limited growth, off the film's composition, with solid C favoured; a dose converts or removes nearly all of the main solid within reach, so the amounts may depend on that assumed depth", "475 to 500 °C": "growth, off the film's composition, with solid C favoured; a dose converts or removes nearly all of the main solid within reach, so the amounts may depend on that assumed depth; the co-reactant by itself, from the clean face, goes on depositing its own metal", "525 to 575 °C": "growth, off the film's composition, with solid C favoured; a dose converts or removes nearly all of the main solid within reach, so the amounts may depend on that assumed depth; the deposit rises steeply with a longer dose of Al(CH3)2Cl, to several layers", "600 to 650 °C": "self-limited growth, off the film's composition, with solid C favoured; a dose converts or removes nearly all of the main solid within reach, so the amounts may depend on that assumed depth"}, "°C": [100, 150, 200, 250, 300, 350, 400], "Cu in a cycle": [0.05, 0.074, 0, 0.017, 2.4, 4.7, 5.6], "Al in a cycle": [0, 0, 0, 0, 0.81, 2.1, 2.4], "Cu from the precursor alone, with no sink for its carbon": [0.0053, 0, 0.0095, 0.021, 0, 0, 0], "Cu from the precursor alone, if its residues can form solids, and its carbon graphite, with no barrier": [0.0053, 0, 0.012, 0.019, 0.012, 1.6, 10], "still_changing_in_the_last_cycle": "175 °C", "earlier_cycles_that_did_grow_where_the_last_doesn't,_if_ten_or_more": {"50 °C": 26, "75 °C": 10, "250 °C": 15}, "where_the_layer_swings_from_cycle_to_cycle_so_that_the_last_ones'_mean_is_given": "375 to 400 °C", "C left in broken ligands by its first dose": [0.014, 0.92, 8.8, 14, 14, 14, 16], "at_250_°C_where_the_cycles_give_no_growth": {"left_on_each_nm2": {"Cu*": 8.9, "Cl*": 5.4, "CH2*": 2.6, "cyclo[CCCHCHCH]*": 2.4}, "most_limiting_step": "CH3* → CH3(g), in the dose and purge of Al(CH3)2Cl. Its barrier on the bare face is 2.30 eV. Made ten times faster both ways, it raises the growth a few cycles later from 0.017 to 0.14, the most of 22 tried that pile up no residue. Over the last 20 of 200 more cycles the mean growth is 0.57 with that haste, and 0.018 without."}}, "RPBE": {"outcomes": {"50 to 125 °C": "no growth of CuAl2", "150 °C": "no growth of CuAl2, with solid C favoured", "175 to 250 °C": "self-limited growth, off the film's composition, with solid C favoured", "275 °C": "growth, with solid C favoured; the co-reactant by itself, from the clean face, goes on depositing its own metal", "300 °C": "no growth of CuAl2, with solid C favoured; the co-reactant by itself, from the clean face, goes on depositing its own metal", "325 °C": "the cycles deposit an excess of the co-reactant's metal, with solid C favoured; the co-reactant by itself, from the clean face, goes on depositing its own metal", "350 °C": "growth, off the film's composition, with solid C favoured; the co-reactant by itself, from the clean face, goes on depositing its own metal", "375 °C": "the cycles deposit an excess of the co-reactant's metal, off the film's composition, with solid C favoured; the co-reactant by itself, from the clean face, goes on depositing its own metal", "400 to 500 °C": "the cycles deposit an excess of the co-reactant's metal, off the film's composition, with solid C favoured; a dose converts or removes nearly all of the main solid within reach, so the amounts may depend on that assumed depth; the co-reactant by itself, from the clean face, goes on depositing its own metal", "525 °C": "growth, with solid C favoured; a dose converts or removes nearly all of the main solid within reach, so the amounts may depend on that assumed depth; the co-reactant by itself, from the clean face, goes on depositing its own metal", "550 to 575 °C": "self-limited growth, off the film's composition; a dose converts or removes nearly all of the main solid within reach, so the amounts may depend on that assumed depth", "600 to 625 °C": "self-limited growth, off the film's composition", "650 °C": "growth, off the film's composition; the deposit rises steeply with a longer dose of Cu(P(CH3)3)Cp, to several layers"}, "°C": [100, 150, 200, 250, 300, 350, 400], "Cu in a cycle": [0, 0.052, 0.64, 0.15, 0.14, 0.18, 6.4], "Al in a cycle": [0, 0, 0.2, 0.13, 1.2, 16, 120], "Cu from the precursor alone, with no sink for its carbon": [-0.032, 0, 0.012, 0.024, 0.0062, 0, 0.007], "Cu from the precursor alone, if its residues can form solids, and its carbon graphite, with no barrier": [-0.032, 0, 0.012, 0.025, 0.026, 0.026, 0.27], "atoms from Al(CH3)2Cl alone, in one dose after a long exposure of the clean face": [0, 0, 0, 0.066, 1.4, 16, 190], "atoms a nm² in a cycle with longer doses of Cu(P(CH3)3)Cp": {"225 °C, where a longer dose's amounts are still changing": {"times as long": [1, 10, 100], "Cu": [0.53, 0.78, 0.82], "Al": [0.23, 0.34, 0.36]}}, "atoms a nm² in a cycle with longer doses of Al(CH3)2Cl": {"250 °C": {"times as long": [1, 10, 100], "Cu": [0.15, 0.16, 0.16], "Al": [0.13, 0.48, 6.3]}}, "still_changing_in_the_last_cycle": "200 to 225 °C", "earlier_cycles_that_did_grow_where_the_last_doesn't,_if_ten_or_more": {"150 °C": 17, "300 °C": 14}, "C left in broken ligands by its first dose": [0, 0, 0.1, 1.8, 5.8, 7.1, 7.3], "at_150_°C_where_the_cycles_give_no_growth": {"left_on_each_nm2": {"Cu*": 11, "CH3*": 5.3, "Cl*": 0.72, "CH*": 0.1}, "most_limiting_step": "CH3* → CH3(g), in the dose and purge of Al(CH3)2Cl. Its barrier on the bare face is 1.95 eV. Made ten times faster both ways, it raises the growth a few cycles later from 0.052 to 0.27, the most of 17 tried that pile up no residue. Over the last 20 of 200 more cycles the mean growth is 0.28 with that haste, and 0.052 without."}}, "rev-vdW-DF2, if every adsorbate crowds every other": {"50 to 300 °C": "no growth of CuAl2, with solid C favoured", "325 to 525 °C": "self-limited growth, off the film's composition, with solid C favoured", "550 to 600 °C": "self-limited growth, off the film's composition, with solid C favoured; a dose converts or removes nearly all of the main solid within reach, so the amounts may depend on that assumed depth", "625 to 650 °C": "self-limited growth, off the film's composition; a dose converts or removes nearly all of the main solid within reach, so the amounts may depend on that assumed depth"}, "rev-vdW-DF2, if a metal atom can join or leave the film with one halogen, as at a kink": {"50 °C": "no growth of CuAl2", "75 to 250 °C": "no growth of CuAl2, with solid C favoured", "275 to 325 °C": "self-limited growth, off the film's composition, with solid C favoured", "350 to 600 °C": "self-limited growth, off the film's composition, with solid C favoured; a dose converts or removes nearly all of the main solid within reach, so the amounts may depend on that assumed depth", "625 to 650 °C": "self-limited growth, off the film's composition; a dose converts or removes nearly all of the main solid within reach, so the amounts may depend on that assumed depth"}}, "one_simulated_cycle": {"about": "The mean of the last 36 of the 100 cycles, which swing, of rev-vdW-DF2's simulation at 350 °C, on each nm². Only the largest amounts are given.", "doses": [{"dose": "Cu(P(CH3)3)Cp", "gases_given_off_less_taken_up": {"Cu(P(CH3)3)Cp(g)": -2.9, "P(CH3)3(g)": 2.9, "AlCp(g)": 2.9, "H2(g)": 0.033, "C2H2(g)": 0.031, "AlCpCl2(g)": 0.008, "CpH(g)": 0.0067}, "left_after_its_purge": {"Cu*": 5.0, "cyclo[CCCHCHCH]*": 2.5, "Cl*": 2.1, "CH*": 0.48}, "change_in_solids": {"Cu(s)": 4.4, "Cu9Al4(s)": -0.89, "Cu3Al(s)": 0.72, "CuAl(s)": -0.021}}, {"dose": "Al(CH3)2Cl", "gases_given_off_less_taken_up": {"Al(CH3)2Cl(g)": -200000, "Al(CH3)3(g)": 99000, "Al(CH3)Cl2(g)": 99000, "[Al(CH3)2Cl]2(g)": -290, "CH3(g)": 16, "AlCl3(g)": 8.2, "AlH(CH3)2(g)": 4.3}, "left_after_its_purge": {"cyclo[CCCHCHCH]*": 2.5, "Cl*": 2.4, "CH*": 0.81, "Cu*": 0.43, "C2*": 0.073}, "change_in_solids": {"Cu(s)": -4.5, "Cu9Al4(s)": 1.2, "Cu3Al(s)": -0.72, "CuAl(s)": 0.053}}, {"dose": "H2", "gases_given_off_less_taken_up": {"C2H2(g)": 0.23, "H2(g)": -0.12, "AlCl(g)": 0.094, "AlCl3(g)": 0.056, "HCl(g)": 0.018, "Al(CH3)Cl2(g)": 0.0056}, "left_after_its_purge": {"cyclo[CCCHCHCH]*": 2.5, "Cl*": 2.1, "Cu*": 0.65, "CH*": 0.54}, "change_in_solids": {"Cu9Al4(s)": -0.028, "CuAl(s)": -0.026, "Cu3Al(s)": 0.023}}]}, "simulated_window_up_to_400_°C": {"rev-vdW-DF2": "none", "r²SCAN+rVV10": "none", "optB88-vdW": "none", "RPBE": "none", "agreement": "No functional has one.", "rev-vdW-DF2, if every adsorbate crowds every other": "none", "rev-vdW-DF2, if a metal atom can join or leave the film with one halogen, as at a kink": "none", "self-limited growth, without the window's other conditions": {"rev-vdW-DF2": "275 to 400 °C", "r²SCAN+rVV10": "250 to 275 °C", "optB88-vdW": "275 to 400 °C", "RPBE": "175 to 250 °C"}}}